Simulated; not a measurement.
{"formula": "NaCd2GaTe4", "space_group": "I-42m", "property": "Bader charges", "method": {"name": "r²SCAN+rVV10, with Bader's analysis of the density", "program": "our DFT code", "known_error": "In our tests on over 100 crystals, our DFT code's and VASP's mean charges of an element differed by 0.01 e in the median, and by about 0.3 e at most, in perchlorates, where our DFT code's match a calculation with all the electrons."}, "notes": ["A Bader charge is not an oxidation state: in a salt it's usually smaller, and in an alloy it also counts how the atoms share the space.", "Our own script averages the atoms' charges, and gives any maximum of the density on a bond between two like atoms of a non-metal or metalloid to those atoms.", "The values leave out spin–orbit coupling.", "The remaining notes are on the crystal's structure and ground state.", "The gap in r²SCAN+rVV10 is typically 20 to 30% too narrow, by our tests.", "With spin–orbit coupling a gap in r²SCAN+rVV10 is usually too narrow, so it needn't be nearer the real one than the gap without."], "structure": {"cell": {"a": 6.752, "c": 11.956}, "sites": [["Na", "2a", 0, 0, 0], ["Cd", "4d", 0, 0.5, 0.25], ["Ga", "2b", 0, 0, 0.5], ["Te", "8i", 0.2263, 0.2263, 0.3773]], "relaxed_in": "r²SCAN+rVV10", "starting_structure": "a calculated one from the Alexandria database"}, "values": {"mean_charges_e": {"Na": 0.83, "Cd": 0.61, "Ga": 0.75, "Te": -0.7}, "mean_basin_volumes_Å3": {"Na": 10.8, "Cd": 25.0, "Ga": 17.7, "Te": 48.5}}, "ground_state": {"method": "r²SCAN+rVV10", "program": "our DFT code", "energy_above_hull_meV_per_atom": 27, "magnetic_order": "none"}, "run_times": {"this_property": ["Our DFT code, r²SCAN+rVV10 single point with Bader charges (8 atoms, 128 k-points): 54 s on 4 vCPUs (Intel Xeon)."]}}